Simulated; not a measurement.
{"formula": "MgNiSi2O6", "space_group": "C2/c", "property": "refractive index and optical absorption", "method": {"name": "r²SCAN+U by independent particles, moved to HSE06's gap, without excitons, local fields, phonons or spin–orbit coupling", "program": "dft", "known_error": "We have no test on magnets, and in our tests on 54 other crystals with direct gaps over 1.2 eV, it missed the refractive index measured below the gap by 3% on average."}, "notes": ["In a magnet one shift for all transitions is crude, and those within an ion's own shell, which colour many such crystals, are missing.", "The onsets share the error of HSE06's gap. In our tests on 44 magnetic insulators of 3d metals, HSE06 missed the measured gap, mostly an edge of absorption, by 0.7 eV on average, and was usually too wide.", "The remaining notes are on the crystal's structure and ground state.", "In our tests on oxides of divalent Mn or Ni, the gap in r²SCAN with a U was mostly too narrow, by up to 1.8 eV.", "r²SCAN+U can choose the wrong magnetic order, or give one to a crystal that really has none."], "caution": "The crystal's structure or ground state is in some doubt; see the notes after the results.", "values": {"refractive_index_at_long_wavelengths": 1.7, "electronic_permittivity": 2.91, "refractive_index_at_589_nm": 1.72, "refractive_index_at_589_nm_by_polarisation": {"at 36° from a": 1.71, "at 48° from c": 1.72, "along b": 1.73}, "birefringence_at_long_wavelengths": 0.018, "birefringence_at_589_nm": 0.02, "abbe_number": 68, "onset_of_direct_absorption_at_1_per_μm_eV": 6.01, "onset_above_band_gap_eV": 0.12, "onset_of_direct_absorption_at_10_per_μm_eV": 6.73, "direct_absorption_at_589_nm_per_μm": 0, "efficiency_of_an_ideal_solar_cell_0.5_μm_thick_by_direct_absorption_percent": 0.0}, "structure": {"cell": {"a": 9.393, "b": 8.787, "c": 4.976, "beta": 102.12}, "sites": [["Mg", "4e", 0, 0.2687, 0.25], ["Ni", "4e", 0, 0.9057, 0.25], ["Si", "8f", 0.2007, 0.4097, 0.7891], ["O", "8f", 0.1227, 0.0919, 0.1412], ["O", "8f", 0.121, 0.2656, 0.6328], ["O", "8f", 0.1463, 0.4408, 1.0835]], "relaxed_in": "r²SCAN+U (U = 2.4 eV on Ni)", "starting_structure": "a calculated one from the Materials Project"}, "ground_state": {"method": "r²SCAN+U", "program": "dft", "energy_above_hull_meV_per_atom": 14, "magnetic_order": "antiferromagnetic"}, "notes_on_the_results": {"notes": ["Every transition is moved up by 1.29 eV, which makes the least direct gap 5.95 eV, as in HSE06. The band gap in HSE06 is 5.90 eV, and without phonons nothing is absorbed between the two.", "The transition across r²SCAN+U's least direct gap is weak: its Kane energy 2|p|²/m is 0.05 eV, as a mean over polarisations. The first transition at that point whose mean Kane energy is 1 eV or more lies 1.48 eV higher.", "Some polarisation reaches 1 per μm at 5.96 eV, and at 6.06 eV all of them do, a spread of 0.10 eV. The first polarisation lies along b and the last nearly perpendicular to the ab plane, 90° apart. In between, the strongest absorption falls back to 1.7 per μm, at 6.04 eV.", "Up to 13 eV, the mean ε₂, smoothed, has a peak of 0.62 at 6.8 eV.", "The remaining notes are on the crystal's structure and ground state.", "The crystal's relaxation moved far from the starting structure."]}, "run_times": {"this_property": ["HSE06 single point with band energies (40 atoms, 16 k-points, bands at 5 k-points, spin-polarised): 85 s on 16 vCPUs (AMD EPYC).", "r²SCAN+U single point with independent-particle optics, 2 runs (40 atoms, 108 k-points, spin-polarised): 60 s (1 k-point for the optics, 86 empty bands) and 58 min (118 empty bands) on 16 vCPUs (AMD EPYC).", "Together these used 16 vCPU-hours."]}}